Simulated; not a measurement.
{"material": "amorphous Ge₀.₆Si₀.₄O₂ on GaN", "family": "amorphous insulators on GaN and silicon carbide", "design": {"channel": "GaN", "host": "Ge", "guest": "Si", "share": 0.4, "nitrogen": 0}, "what": "one periodic stack of amorphous Ge₀.₆Si₀.₄O₂ and GaN(0001), with two interfaces", "formula": "Ga120Ge24H18N120O89Si16", "method": "Quenched from the melt with the learned potential PET-MAD, and partly relaxed in r²SCAN with the channel's inner planes held. The barriers use this stack's line-up, HSE06 edges for the channel, and dielectric-dependent PBE0 edges for the vibrating glass. The channel is two mirrored halves, whose backs are capped with hydrogen and face each other across a gap.", "check_against_measurements": {"summary": "Barriers for holes were compared with 18 photoemission values from three groups, mostly of simple oxides on GaN. A change of insulator within one group's values was 0.63 eV off, against 1.03 eV for predicting no change, but among the metal oxides alone it was hardly better than predicting no change. Barriers for electrons failed the same check (1.6 eV off, no better than no change), and oxynitrides, the interface's own dipole and the other properties are unchecked.", "properties": {"barrier for holes": {"bar": "missed, with an error in a change of 0.63 eV, where 0.5 was allowed and predicting no change gives 1.03", "least_change_taken_as_resolved": "0.65 eV"}}, "failed": {"barrier for electrons": "an error in a change of 1.63 eV, against a bar of 0.50 and 1.60 for predicting no change"}}, "known_limit": "Against 12 measured cases on GaN and SiC, ten of this method's conduction edges were within about 0.8 eV, as often high as low. MgO's was about 3 eV too low, and that of an oxide of Al and Ti 1.5 eV too high. So a change in the barrier for electrons between insulators was no better than predicting none.", "caveats": ["By our own rule, a cell is partly crystallised if its cations' strongest Bragg peak is over half a perfect crystal's. Glassy ones have 0.15 to 0.4 of it, and some lie between.", "The hybrid's gaps of these glasses can miss those of real films by about 2 eV either way. Silica's is 9.9 eV against a measured 8.9 (Afanas'ev and Stesmans, 2000), and MgO's barriers on GaN are 2.3 eV for holes and 0.1 for electrons, against a measured 1.2 and 2.8 (Supardan and colleagues, 2019)."], "quench_ps": 13.8, "partly_crystallised": false, "strongest_bragg_peak_of_the_cations": 0.203, "barriers_ev": {"electrons": 1.639, "holes": 3.009}, "r2scan_gap_at_one_k_point_ev": 2.153, "largest_force_left_ev_angstrom": 0.301, "structure_from_learned_potential": {"lattice_angstrom": [[9.567, 5.524, 0.0], [-9.567, 5.524, 0.0], [0.0, 0.0, 47.99]], "sites_fractional": [["Ga", 0.0033, 0.5018, 0.5817], ["Ga", 0.1705, 0.8351, 0.5836], ["Ga", 0.9985, 0.9945, 0.5871], ["Ga", 0.1679, 0.3344, 0.5843], ["Ga", 0.3342, 0.6677, 0.5828], ["Ga", 0.3318, 0.1686, 0.5866], ["Ga", 0.5043, 0.5006, 0.5871], ["Ga", 0.6664, 0.8368, 0.5854], ["Ga", 0.5008, 0.0082, 0.5839], ["Ga", 0.6717, 0.3377, 0.5816], ["Ga", 0.837, 0.6672, 0.5863], ["Ga", 0.8341, 0.1678, 0.5855], ["N", 0.1707, 0.6688, 0.5699], ["N", 0.334, 0.0063, 0.5709], ["N", 0.163, 0.1636, 0.572], ["N", 0.3391, 0.5023, 0.5719], ["N", 0.5001, 0.8381, 0.5715], ["N", 0.5008, 0.3345, 0.5722], ["N", 0.6688, 0.6689, 0.5731], ["N", 0.8349, 0.0004, 0.5725], ["N", 0.6703, 0.1697, 0.57], ["N", 0.8359, 0.5037, 0.5694], ["N", 0.0014, 0.8317, 0.5717], ["N", 0.0012, 0.3324, 0.5711], ["Ga", 0.1673, 0.6674, 0.5298], ["Ga", 0.3336, 0.0016, 0.5306], ["Ga", 0.1656, 0.1651, 0.5313], ["Ga", 0.3345, 0.5, 0.5309], ["Ga", 0.5006, 0.8345, 0.5307], ["Ga", 0.4992, 0.3332, 0.5311], ["Ga", 0.6671, 0.6666, 0.5317], ["Ga", 0.8342, 0.0002, 0.5315], ["Ga", 0.6675, 0.1668, 0.5301], ["Ga", 0.8336, 0.5012, 0.5298], ["Ga", 0.9996, 0.833, 0.5311], ["Ga", 0.9998, 0.3323, 0.5305], ["N", 0.0, 0.5, 0.5172], ["N", 0.1667, 0.8333, 0.5172], ["N", 0.0, 0.0, 0.5172], ["N", 0.1667, 0.3333, 0.5172], ["N", 0.3333, 0.6667, 0.5172], ["N", 0.3333, 0.1667, 0.5172], ["N", 0.5, 0.5, 0.5172], ["N", 0.6667, 0.8333, 0.5172], ["N", 0.5, 0.0, 0.5172], ["N", 0.6667, 0.3333, 0.5172], ["N", 0.8333, 0.6667, 0.5172], ["N", 0.8333, 0.1667, 0.5172], ["Ga", 0.0, 0.5, 0.4764], ["Ga", 0.1667, 0.8333, 0.4764], ["Ga", 0.0, 0.0, 0.4764], ["Ga", 0.1667, 0.3333, 0.4764], ["Ga", 0.3333, 0.6667, 0.4764], ["Ga", 0.3333, 0.1667, 0.4764], ["Ga", 0.5, 0.5, 0.4764], ["Ga", 0.6667, 0.8333, 0.4764], ["Ga", 0.5, 0.0, 0.4764], ["Ga", 0.6667, 0.3333, 0.4764], ["Ga", 0.8333, 0.6667, 0.4764], ["Ga", 0.8333, 0.1667, 0.4764], ["N", 0.1667, 0.6667, 0.4631], ["N", 0.3333, 1.0, 0.4631], ["N", 0.1667, 0.1667, 0.4631], ["N", 0.3333, 0.5, 0.4631], ["N", 0.5, 0.8333, 0.4631], ["N", 0.5, 0.3333, 0.4631], ["N", 0.6667, 0.6667, 0.4631], ["N", 0.8333, 1.0, 0.4631], ["N", 0.6667, 0.1667, 0.4631], ["N", 0.8333, 0.5, 0.4631], ["N", 0.0, 0.8333, 0.4631], ["N", 1.0, 0.3333, 0.4631], ["Ga", 0.1667, 0.6667, 0.4223], ["Ga", 0.3333, 1.0, 0.4223], ["Ga", 0.1667, 0.1667, 0.4223], ["Ga", 0.3333, 0.5, 0.4223], ["Ga", 0.5, 0.8333, 0.4223], ["Ga", 0.5, 0.3333, 0.4223], ["Ga", 0.6667, 0.6667, 0.4223], ["Ga", 0.8333, 1.0, 0.4223], ["Ga", 0.6667, 0.1667, 0.4223], ["Ga", 0.8333, 0.5, 0.4223], ["Ga", 0.0, 0.8333, 0.4223], ["Ga", 1.0, 0.3333, 0.4223], ["N", 0.0, 0.5, 0.409], ["N", 0.1667, 0.8333, 0.409], ["N", 0.0, 0.0, 0.409], ["N", 0.1667, 0.3333, 0.409], ["N", 0.3333, 0.6667, 0.409], ["N", 0.3333, 0.1667, 0.409], ["N", 0.5, 0.5, 0.409], ["N", 0.6667, 0.8333, 0.409], ["N", 0.5, 0.0, 0.409], ["N", 0.6667, 0.3333, 0.409], ["N", 0.8333, 0.6667, 0.409], ["N", 0.8333, 0.1667, 0.409], ["Ga", 0.0, 0.5, 0.3682], ["Ga", 0.1667, 0.8333, 0.3682], ["Ga", 0.0, 0.0, 0.3682], ["Ga", 0.1667, 0.3333, 0.3682], ["Ga", 0.3333, 0.6667, 0.3682], ["Ga", 0.3333, 0.1667, 0.3682], ["Ga", 0.5, 0.5, 0.3682], ["Ga", 0.6667, 0.8333, 0.3682], ["Ga", 0.5, 0.0, 0.3682], ["Ga", 0.6667, 0.3333, 0.3682], ["Ga", 0.8333, 0.6667, 0.3682], ["Ga", 0.8333, 0.1667, 0.3682], ["N", 0.1667, 0.6667, 0.3548], ["N", 0.3333, 1.0, 0.3548], ["N", 0.1667, 0.1667, 0.3548], ["N", 0.3333, 0.5, 0.3548], ["N", 0.5, 0.8333, 0.3548], ["N", 0.5, 0.3333, 0.3548], ["N", 0.6667, 0.6667, 0.3548], ["N", 0.8333, 1.0, 0.3548], ["N", 0.6667, 0.1667, 0.3548], ["N", 0.8333, 0.5, 0.3548], ["N", 0.0, 0.8333, 0.3548], ["N", 1.0, 0.3333, 0.3548], ["H", 0.3333, 1.0, 0.3336], ["H", 0.1667, 0.1667, 0.3336], ["H", 0.3333, 0.5, 0.3336], ["H", 0.5, 0.8333, 0.3336], ["H", 0.6667, 0.6667, 0.3336], ["H", 0.6667, 0.1667, 0.3336], ["H", 0.8333, 0.5, 0.3336], ["H", 0.0, 0.8333, 0.3336], ["H", 1.0, 0.3333, 0.3336], ["Ga", 0.001, 0.5035, 0.0013], ["Ga", 0.1682, 0.8339, 0.9994], ["Ga", 0.0, 0.9962, 0.9972], ["Ga", 0.1632, 0.331, 0.0037], ["Ga", 0.3329, 0.6622, 0.9987], ["Ga", 0.3377, 0.1701, 0.9985], ["Ga", 0.4966, 0.4952, 0.0029], ["Ga", 0.668, 0.8326, 0.999], ["Ga", 0.5064, 0.0005, 0.9997], ["Ga", 0.6713, 0.3337, 0.0029], ["Ga", 0.8277, 0.6608, 0.9985], ["Ga", 0.8344, 0.1694, 0.0024], ["N", 0.1709, 0.6695, 0.0128], ["N", 0.3385, 0.0031, 0.0121], ["N", 0.1681, 0.1643, 0.0125], ["N", 0.3297, 0.4985, 0.0151], ["N", 0.4994, 0.829, 0.0124], ["N", 0.5009, 0.3294, 0.0143], ["N", 0.6637, 0.6636, 0.0135], ["N", 0.8373, 0.0024, 0.0125], ["N", 0.6681, 0.1654, 0.0149], ["N", 0.8364, 0.5022, 0.0148], ["N", 0.9964, 0.8293, 0.0121], ["N", 0.999, 0.3343, 0.0151], ["Ga", 0.168, 0.6675, 0.0537], ["Ga", 0.3345, 0.0008, 0.0533], ["Ga", 0.1669, 0.1652, 0.0537], ["Ga", 0.3331, 0.5008, 0.0549], ["Ga", 0.5, 0.8323, 0.0534], ["Ga", 0.4994, 0.332, 0.0546], ["Ga", 0.6671, 0.6667, 0.0539], ["Ga", 0.8344, 1.0, 0.0535], ["Ga", 0.6665, 0.1661, 0.0549], ["Ga", 0.8342, 0.5012, 0.0546], ["Ga", 0.9991, 0.8324, 0.053], ["Ga", 0.9995, 0.3337, 0.0551], ["N", 0.0, 0.5, 0.0675], ["N", 0.1667, 0.8333, 0.0675], ["N", 0.0, 0.0, 0.0675], ["N", 0.1667, 0.3333, 0.0675], ["N", 0.3333, 0.6667, 0.0675], ["N", 0.3333, 0.1667, 0.0675], ["N", 0.5, 0.5, 0.0675], ["N", 0.6667, 0.8333, 0.0675], ["N", 0.5, 0.0, 0.0675], ["N", 0.6667, 0.3333, 0.0675], ["N", 0.8333, 0.6667, 0.0675], ["N", 0.8333, 0.1667, 0.0675], ["Ga", 0.0, 0.5, 0.1082], ["Ga", 0.1667, 0.8333, 0.1082], ["Ga", 0.0, 0.0, 0.1082], ["Ga", 0.1667, 0.3333, 0.1082], ["Ga", 0.3333, 0.6667, 0.1082], ["Ga", 0.3333, 0.1667, 0.1082], ["Ga", 0.5, 0.5, 0.1082], ["Ga", 0.6667, 0.8333, 0.1082], ["Ga", 0.5, 0.0, 0.1082], ["Ga", 0.6667, 0.3333, 0.1082], ["Ga", 0.8333, 0.6667, 0.1082], ["Ga", 0.8333, 0.1667, 0.1082], ["N", 0.1667, 0.6667, 0.1216], ["N", 0.3333, 1.0, 0.1216], ["N", 0.1667, 0.1667, 0.1216], ["N", 0.3333, 0.5, 0.1216], ["N", 0.5, 0.8333, 0.1216], ["N", 0.5, 0.3333, 0.1216], ["N", 0.6667, 0.6667, 0.1216], ["N", 0.8333, 1.0, 0.1216], ["N", 0.6667, 0.1667, 0.1216], ["N", 0.8333, 0.5, 0.1216], ["N", 0.0, 0.8333, 0.1216], ["N", 1.0, 0.3333, 0.1216], ["Ga", 0.1667, 0.6667, 0.1624], ["Ga", 0.3333, 1.0, 0.1624], ["Ga", 0.1667, 0.1667, 0.1624], ["Ga", 0.3333, 0.5, 0.1624], ["Ga", 0.5, 0.8333, 0.1624], ["Ga", 0.5, 0.3333, 0.1624], ["Ga", 0.6667, 0.6667, 0.1624], ["Ga", 0.8333, 1.0, 0.1624], ["Ga", 0.6667, 0.1667, 0.1624], ["Ga", 0.8333, 0.5, 0.1624], ["Ga", 0.0, 0.8333, 0.1624], ["Ga", 1.0, 0.3333, 0.1624], ["N", 0.0, 0.5, 0.1757], ["N", 0.1667, 0.8333, 0.1757], ["N", 0.0, 0.0, 0.1757], ["N", 0.1667, 0.3333, 0.1757], ["N", 0.3333, 0.6667, 0.1757], ["N", 0.3333, 0.1667, 0.1757], ["N", 0.5, 0.5, 0.1757], ["N", 0.6667, 0.8333, 0.1757], ["N", 0.5, 0.0, 0.1757], ["N", 0.6667, 0.3333, 0.1757], ["N", 0.8333, 0.6667, 0.1757], ["N", 0.8333, 0.1667, 0.1757], ["Ga", 0.0, 0.5, 0.2165], ["Ga", 0.1667, 0.8333, 0.2165], ["Ga", 0.0, 0.0, 0.2165], ["Ga", 0.1667, 0.3333, 0.2165], ["Ga", 0.3333, 0.6667, 0.2165], ["Ga", 0.3333, 0.1667, 0.2165], ["Ga", 0.5, 0.5, 0.2165], ["Ga", 0.6667, 0.8333, 0.2165], ["Ga", 0.5, 0.0, 0.2165], ["Ga", 0.6667, 0.3333, 0.2165], ["Ga", 0.8333, 0.6667, 0.2165], ["Ga", 0.8333, 0.1667, 0.2165], ["N", 0.1667, 0.6667, 0.2298], ["N", 0.3333, 1.0, 0.2298], ["N", 0.1667, 0.1667, 0.2298], ["N", 0.3333, 0.5, 0.2298], ["N", 0.5, 0.8333, 0.2298], ["N", 0.5, 0.3333, 0.2298], ["N", 0.6667, 0.6667, 0.2298], ["N", 0.8333, 1.0, 0.2298], ["N", 0.6667, 0.1667, 0.2298], ["N", 0.8333, 0.5, 0.2298], ["N", 0.0, 0.8333, 0.2298], ["N", 1.0, 0.3333, 0.2298], ["H", 0.3333, 1.0, 0.2511], ["H", 0.1667, 0.1667, 0.2511], ["H", 0.3333, 0.5, 0.2511], ["H", 0.5, 0.8333, 0.2511], ["H", 0.6667, 0.6667, 0.2511], ["H", 0.6667, 0.1667, 0.2511], ["H", 0.8333, 0.5, 0.2511], ["H", 0.0, 0.8333, 0.2511], ["H", 1.0, 0.3333, 0.2511], ["Si", 0.4214, 0.6231, 0.7312], ["O", 0.8917, 0.4041, 0.716], ["O", 0.6802, 0.4284, 0.7298], ["Ge", 0.2842, 0.0449, 0.8829], ["O", 0.5515, 0.5928, 0.7253], ["O", 0.1858, 0.3466, 0.622], ["O", 0.0736, 0.3984, 0.8561], ["O", 0.3337, 0.6751, 0.6232], ["O", 0.2292, 0.1268, 0.8587], ["Si", 0.8615, 0.5024, 0.6326], ["O", 0.626, 0.1779, 0.9171], ["O", 0.7205, 0.213, 0.7479], ["Si", 0.5969, 0.0623, 0.7585], ["Si", 0.1384, 0.2475, 0.7967], ["Si", 0.0267, 0.0961, 0.7388], ["Ge", 0.8324, 0.3248, 0.6838], ["O", 0.324, 0.9368, 0.8625], ["O", 0.0035, 0.5199, 0.6193], ["O", 0.0648, 0.7542, 0.775], ["Ge", 0.6056, 0.5105, 0.8647], ["Ge", 0.2527, 0.7606, 0.6428], ["O", 0.6788, 0.3279, 0.9654], ["Si", 0.0026, 0.9755, 0.6566], ["O", 0.5526, 0.2804, 0.8213], ["O", 0.9605, 0.9, 0.8574], ["O", 0.8164, 0.2803, 0.8754], ["O", 0.4154, 0.7447, 0.7142], ["O", 0.821, 0.2748, 0.8147], ["O", 0.209, 0.8519, 0.6208], ["O", 0.8448, 0.827, 0.9097], ["O", 0.4866, 0.9954, 0.7337], ["O", 0.8678, 0.4665, 0.7686], ["O", 0.513, 0.4909, 0.6258], ["Ge", 0.4774, 0.3714, 0.8067], ["O", 0.9869, 0.1394, 0.8797], ["O", 0.108, 0.1429, 0.6591], ["O", 0.6494, 0.7484, 0.8], ["O", 0.5058, 0.5677, 0.8832], ["O", 0.809, 0.7157, 0.7532], ["Ge", 0.5006, 0.7618, 0.6439], ["O", 0.5413, 0.0979, 0.7869], ["O", 0.4365, 0.7711, 0.87], ["O", 0.9735, 0.9422, 0.6239], ["O", 0.8561, 0.2152, 0.9622], ["O", 0.3168, 0.1953, 0.624], ["O", 0.0618, 0.9742, 0.7455], ["O", 0.4179, 0.3193, 0.7189], ["Ge", 0.7069, 0.6454, 0.7837], ["O", 0.6444, 0.8393, 0.6236], ["Si", 0.5443, 0.7307, 0.884], ["Ge", 0.5273, 0.7927, 0.7876], ["O", 0.3104, 0.9115, 0.698], ["Ge", 0.3152, 0.4701, 0.9499], ["O", 0.1579, 0.9528, 0.909], ["O", 0.7726, 0.034, 0.9221], ["O", 0.8237, 0.4616, 0.9195], ["O", 0.3066, 0.3701, 0.9207], ["O", 0.5976, 0.4804, 0.6809], ["Si", 0.4565, 0.9029, 0.7049], ["O", 0.421, 0.8439, 0.6619], ["O", 0.1371, 0.3451, 0.9638], ["O", 0.5838, 0.4257, 0.9279], ["Si", 0.7272, 0.4636, 0.9455], ["Si", 0.4999, 0.5003, 0.6584], ["O", 0.51, 0.0552, 0.6211], ["O", 0.0281, 0.5632, 0.8189], ["Ge", 0.6369, 0.1843, 0.8168], ["O", 0.8082, 0.1617, 0.6235], ["O", 0.1238, 0.1856, 0.7125], ["O", 0.4243, 0.8112, 0.8136], ["Ge", 0.9742, 0.2891, 0.8833], ["Si", 0.7871, 0.3783, 0.7415], ["Ge", 0.7335, 0.8623, 0.93], ["Si", 0.2313, 0.2554, 0.6402], ["O", 0.5611, 0.7656, 0.9171], ["O", 0.8697, 0.4743, 0.6652], ["O", 0.0216, 0.3534, 0.9173], ["O", 0.795, 0.6077, 0.962], ["O", 0.3386, 0.6289, 0.9604], ["O", 0.4236, 0.4237, 0.9682], ["O", 0.8316, 0.6246, 0.6236], ["Ge", 0.998, 0.3937, 0.8235], ["O", 0.1862, 0.853, 0.9616], ["O", 0.2811, 0.4782, 0.7209], ["O", 0.8168, 0.6279, 0.8078], ["O", 0.0425, 0.1295, 0.8199], ["O", 0.6603, 0.21, 0.6708], ["O", 0.8673, 0.0388, 0.7285], ["Ge", 0.8074, 0.0372, 0.6942], ["O", 0.041, 0.7461, 0.7167], ["O", 0.7163, 0.3516, 0.6206], ["O", 0.0359, 0.0058, 0.9595], ["O", 0.9002, 0.2117, 0.6821], ["Ge", 0.4099, 0.2928, 0.9302], ["O", 0.0712, 0.1919, 0.7663], ["Si", 0.0015, 0.356, 0.9503], ["O", 0.6199, 0.3638, 0.8725], ["Ge", 0.947, 0.603, 0.7928], ["O", 0.1351, 0.6955, 0.6701], ["O", 0.597, 0.0602, 0.8433], ["O", 0.3258, 0.1525, 0.9568], ["Ge", 0.6675, 0.1769, 0.6352], ["O", 0.7803, 0.6425, 0.8682], ["O", 0.4987, 0.641, 0.6671], ["Ge", 0.9906, 0.7958, 0.747], ["Si", 0.1439, 0.8211, 0.6903], ["O", 0.8603, 0.9395, 0.6741], ["O", 0.1176, 0.3813, 0.8016], ["O", 0.6374, 0.9458, 0.7688], ["Ge", 0.2781, 0.3327, 0.7064], ["O", 0.6939, 0.8252, 0.868], ["O", 0.7341, 0.8288, 0.9647], ["O", 0.6247, 0.9637, 0.6936], ["O", 0.3322, 0.366, 0.6678], ["Ge", 0.7175, 0.3281, 0.896], ["Ge", 0.445, 0.8962, 0.8466], ["Ge", 0.1654, 0.9795, 0.9451], ["O", 0.5685, 0.9987, 0.9642], ["Ge", 0.0558, 0.0802, 0.8536], ["O", 0.2999, 0.2824, 0.7982], ["Ge", 0.6917, 0.1088, 0.941], ["Si", 0.8248, 0.8022, 0.876], ["O", 0.083, 0.9053, 0.6729], ["Si", 0.5704, 0.4611, 0.7149], ["O", 0.4195, 0.6569, 0.7643], ["O", 0.4047, 0.1868, 0.9025], ["O", 0.5151, 0.4911, 0.8335], ["O", 0.5663, 0.4744, 0.7775], ["O", 0.0075, 0.4908, 0.9633]]}, "structure_after_r2scan": {"lattice_angstrom": [[9.567, 5.524, 0.0], [-9.567, 5.524, 0.0], [0.0, 0.0, 47.99]], "sites_fractional": [["Ga", 0.0033, 0.5022, 0.5818], ["Ga", 0.1701, 0.8353, 0.5844], ["Ga", 0.0013, 0.9969, 0.5852], ["Ga", 0.1664, 0.3324, 0.5844], ["Ga", 0.3342, 0.669, 0.5852], ["Ga", 0.3347, 0.1715, 0.5852], ["Ga", 0.5035, 0.503, 0.5865], ["Ga", 0.6647, 0.8376, 0.5866], ["Ga", 0.5004, 0.0061, 0.5842], ["Ga", 0.671, 0.3381, 0.5811], ["Ga", 0.836, 0.6678, 0.5855], ["Ga", 0.8348, 0.1685, 0.5851], ["N", 0.1711, 0.6694, 0.5705], ["N", 0.3342, 0.0057, 0.5713], ["N", 0.1657, 0.1651, 0.5711], ["N", 0.3362, 0.5023, 0.5726], ["N", 0.4995, 0.8371, 0.5719], ["N", 0.5027, 0.338, 0.5715], ["N", 0.6688, 0.6716, 0.5731], ["N", 0.8345, 0.0003, 0.5726], ["N", 0.6691, 0.1693, 0.5702], ["N", 0.8359, 0.5038, 0.5694], ["N", 0.0017, 0.8312, 0.5713], ["N", 0.0014, 0.333, 0.5711], ["Ga", 0.168, 0.6677, 0.5303], ["Ga", 0.3334, 0.0011, 0.5308], ["Ga", 0.1662, 0.1659, 0.5308], ["Ga", 0.334, 0.5006, 0.5313], ["Ga", 0.5001, 0.8339, 0.5311], ["Ga", 0.4996, 0.334, 0.5307], ["Ga", 0.6672, 0.6675, 0.5317], ["Ga", 0.8335, 0.9998, 0.5314], ["Ga", 0.6671, 0.1665, 0.5301], ["Ga", 0.8338, 0.5013, 0.5296], ["Ga", 0.0001, 0.8327, 0.5309], ["Ga", 1.0, 0.3326, 0.5305], ["N", 0.0, 0.5, 0.5172], ["N", 0.1667, 0.8333, 0.5172], ["N", 0.0, 0.0, 0.5172], ["N", 0.1667, 0.3333, 0.5172], ["N", 0.3333, 0.6667, 0.5172], ["N", 0.3333, 0.1667, 0.5172], ["N", 0.5, 0.5, 0.5172], ["N", 0.6667, 0.8333, 0.5172], ["N", 0.5, 0.0, 0.5172], ["N", 0.6667, 0.3333, 0.5172], ["N", 0.8333, 0.6667, 0.5172], ["N", 0.8333, 0.1667, 0.5172], ["Ga", 0.0, 0.5, 0.4764], ["Ga", 0.1667, 0.8333, 0.4764], ["Ga", 0.0, 0.0, 0.4764], ["Ga", 0.1667, 0.3333, 0.4764], ["Ga", 0.3333, 0.6667, 0.4764], ["Ga", 0.3333, 0.1667, 0.4764], ["Ga", 0.5, 0.5, 0.4764], ["Ga", 0.6667, 0.8333, 0.4764], ["Ga", 0.5, 0.0, 0.4764], ["Ga", 0.6667, 0.3333, 0.4764], ["Ga", 0.8333, 0.6667, 0.4764], ["Ga", 0.8333, 0.1667, 0.4764], ["N", 0.1667, 0.6667, 0.4631], ["N", 0.3333, 1.0, 0.4631], ["N", 0.1667, 0.1667, 0.4631], ["N", 0.3333, 0.5, 0.4631], ["N", 0.5, 0.8333, 0.4631], ["N", 0.5, 0.3333, 0.4631], ["N", 0.6667, 0.6667, 0.4631], ["N", 0.8333, 1.0, 0.4631], ["N", 0.6667, 0.1667, 0.4631], ["N", 0.8333, 0.5, 0.4631], ["N", 0.0, 0.8333, 0.4631], ["N", 1.0, 0.3333, 0.4631], ["Ga", 0.1667, 0.6667, 0.4223], ["Ga", 0.3333, 1.0, 0.4223], ["Ga", 0.1667, 0.1667, 0.4223], ["Ga", 0.3333, 0.5, 0.4223], ["Ga", 0.5, 0.8333, 0.4223], ["Ga", 0.5, 0.3333, 0.4223], ["Ga", 0.6667, 0.6667, 0.4223], ["Ga", 0.8333, 1.0, 0.4223], ["Ga", 0.6667, 0.1667, 0.4223], ["Ga", 0.8333, 0.5, 0.4223], ["Ga", 0.0, 0.8333, 0.4223], ["Ga", 1.0, 0.3333, 0.4223], ["N", 0.0, 0.5, 0.409], ["N", 0.1667, 0.8333, 0.409], ["N", 0.0, 0.0, 0.409], ["N", 0.1667, 0.3333, 0.409], ["N", 0.3333, 0.6667, 0.409], ["N", 0.3333, 0.1667, 0.409], ["N", 0.5, 0.5, 0.409], ["N", 0.6667, 0.8333, 0.409], ["N", 0.5, 0.0, 0.409], ["N", 0.6667, 0.3333, 0.409], ["N", 0.8333, 0.6667, 0.409], ["N", 0.8333, 0.1667, 0.409], ["Ga", 0.0, 0.5, 0.3682], ["Ga", 0.1667, 0.8333, 0.3682], ["Ga", 0.0, 0.0, 0.3682], ["Ga", 0.1667, 0.3333, 0.3682], ["Ga", 0.3333, 0.6667, 0.3682], ["Ga", 0.3333, 0.1667, 0.3682], ["Ga", 0.5, 0.5, 0.3682], ["Ga", 0.6667, 0.8333, 0.3682], ["Ga", 0.5, 0.0, 0.3682], ["Ga", 0.6667, 0.3333, 0.3682], ["Ga", 0.8333, 0.6667, 0.3682], ["Ga", 0.8333, 0.1667, 0.3682], ["N", 0.1667, 0.6667, 0.3548], ["N", 0.3333, 1.0, 0.3548], ["N", 0.1667, 0.1667, 0.3548], ["N", 0.3333, 0.5, 0.3548], ["N", 0.5, 0.8333, 0.3548], ["N", 0.5, 0.3333, 0.3548], ["N", 0.6667, 0.6667, 0.3548], ["N", 0.8333, 1.0, 0.3548], ["N", 0.6667, 0.1667, 0.3548], ["N", 0.8333, 0.5, 0.3548], ["N", 0.0, 0.8333, 0.3548], ["N", 1.0, 0.3333, 0.3548], ["H", 0.3333, 1.0, 0.3336], ["H", 0.1667, 0.1667, 0.3336], ["H", 0.3333, 0.5, 0.3336], ["H", 0.5, 0.8333, 0.3336], ["H", 0.6667, 0.6667, 0.3336], ["H", 0.6667, 0.1667, 0.3336], ["H", 0.8333, 0.5, 0.3336], ["H", 0.0, 0.8333, 0.3336], ["H", 1.0, 0.3333, 0.3336], ["Ga", 0.9992, 0.5021, 0.0006], ["Ga", 0.1657, 0.8328, 0.9991], ["Ga", 0.9984, 0.9953, 0.9974], ["Ga", 0.161, 0.3302, 0.0031], ["Ga", 0.3317, 0.6623, 0.9987], ["Ga", 0.3348, 0.1688, 0.9982], ["Ga", 0.4939, 0.494, 0.0023], ["Ga", 0.6655, 0.831, 0.9989], ["Ga", 0.5031, 1.0, 0.9998], ["Ga", 0.6695, 0.3328, 0.0022], ["Ga", 0.8254, 0.6589, 0.9983], ["Ga", 0.8323, 0.1682, 0.0018], ["N", 0.1686, 0.6682, 0.0125], ["N", 0.3354, 0.0023, 0.0121], ["N", 0.1662, 0.164, 0.0123], ["N", 0.3277, 0.4976, 0.0148], ["N", 0.4979, 0.8293, 0.0124], ["N", 0.4993, 0.3288, 0.0138], ["N", 0.6618, 0.6625, 0.0132], ["N", 0.835, 0.0009, 0.012], ["N", 0.6669, 0.165, 0.0146], ["N", 0.8347, 0.5007, 0.0144], ["N", 0.9942, 0.8278, 0.012], ["N", 0.9969, 0.3332, 0.0147], ["Ga", 0.1675, 0.6673, 0.0535], ["Ga", 0.3339, 0.0007, 0.0533], ["Ga", 0.1668, 0.1655, 0.0537], ["Ga", 0.3328, 0.5006, 0.0548], ["Ga", 0.4997, 0.8323, 0.0534], ["Ga", 0.4994, 0.332, 0.0544], ["Ga", 0.6668, 0.6664, 0.0538], ["Ga", 0.8341, 0.9999, 0.0535], ["Ga", 0.6665, 0.1663, 0.0547], ["Ga", 0.8339, 0.501, 0.0544], ["Ga", 0.9986, 0.8321, 0.0531], ["Ga", 0.9992, 0.3337, 0.0549], ["N", 0.0, 0.5, 0.0675], ["N", 0.1667, 0.8333, 0.0675], ["N", 0.0, 0.0, 0.0675], ["N", 0.1667, 0.3333, 0.0675], ["N", 0.3333, 0.6667, 0.0675], ["N", 0.3333, 0.1667, 0.0675], ["N", 0.5, 0.5, 0.0675], ["N", 0.6667, 0.8333, 0.0675], ["N", 0.5, 0.0, 0.0675], ["N", 0.6667, 0.3333, 0.0675], ["N", 0.8333, 0.6667, 0.0675], ["N", 0.8333, 0.1667, 0.0675], ["Ga", 0.0, 0.5, 0.1082], ["Ga", 0.1667, 0.8333, 0.1082], ["Ga", 0.0, 0.0, 0.1082], ["Ga", 0.1667, 0.3333, 0.1082], ["Ga", 0.3333, 0.6667, 0.1082], ["Ga", 0.3333, 0.1667, 0.1082], ["Ga", 0.5, 0.5, 0.1082], ["Ga", 0.6667, 0.8333, 0.1082], ["Ga", 0.5, 0.0, 0.1082], ["Ga", 0.6667, 0.3333, 0.1082], ["Ga", 0.8333, 0.6667, 0.1082], ["Ga", 0.8333, 0.1667, 0.1082], ["N", 0.1667, 0.6667, 0.1216], ["N", 0.3333, 1.0, 0.1216], ["N", 0.1667, 0.1667, 0.1216], ["N", 0.3333, 0.5, 0.1216], ["N", 0.5, 0.8333, 0.1216], ["N", 0.5, 0.3333, 0.1216], ["N", 0.6667, 0.6667, 0.1216], ["N", 0.8333, 1.0, 0.1216], ["N", 0.6667, 0.1667, 0.1216], ["N", 0.8333, 0.5, 0.1216], ["N", 0.0, 0.8333, 0.1216], ["N", 1.0, 0.3333, 0.1216], ["Ga", 0.1667, 0.6667, 0.1624], ["Ga", 0.3333, 1.0, 0.1624], ["Ga", 0.1667, 0.1667, 0.1624], ["Ga", 0.3333, 0.5, 0.1624], ["Ga", 0.5, 0.8333, 0.1624], ["Ga", 0.5, 0.3333, 0.1624], ["Ga", 0.6667, 0.6667, 0.1624], ["Ga", 0.8333, 1.0, 0.1624], ["Ga", 0.6667, 0.1667, 0.1624], ["Ga", 0.8333, 0.5, 0.1624], ["Ga", 0.0, 0.8333, 0.1624], ["Ga", 1.0, 0.3333, 0.1624], ["N", 0.0, 0.5, 0.1757], ["N", 0.1667, 0.8333, 0.1757], ["N", 0.0, 0.0, 0.1757], ["N", 0.1667, 0.3333, 0.1757], ["N", 0.3333, 0.6667, 0.1757], ["N", 0.3333, 0.1667, 0.1757], ["N", 0.5, 0.5, 0.1757], ["N", 0.6667, 0.8333, 0.1757], ["N", 0.5, 0.0, 0.1757], ["N", 0.6667, 0.3333, 0.1757], ["N", 0.8333, 0.6667, 0.1757], ["N", 0.8333, 0.1667, 0.1757], ["Ga", 0.0, 0.5, 0.2165], ["Ga", 0.1667, 0.8333, 0.2165], ["Ga", 0.0, 0.0, 0.2165], ["Ga", 0.1667, 0.3333, 0.2165], ["Ga", 0.3333, 0.6667, 0.2165], ["Ga", 0.3333, 0.1667, 0.2165], ["Ga", 0.5, 0.5, 0.2165], ["Ga", 0.6667, 0.8333, 0.2165], ["Ga", 0.5, 0.0, 0.2165], ["Ga", 0.6667, 0.3333, 0.2165], ["Ga", 0.8333, 0.6667, 0.2165], ["Ga", 0.8333, 0.1667, 0.2165], ["N", 0.1667, 0.6667, 0.2298], ["N", 0.3333, 1.0, 0.2298], ["N", 0.1667, 0.1667, 0.2298], ["N", 0.3333, 0.5, 0.2298], ["N", 0.5, 0.8333, 0.2298], ["N", 0.5, 0.3333, 0.2298], ["N", 0.6667, 0.6667, 0.2298], ["N", 0.8333, 1.0, 0.2298], ["N", 0.6667, 0.1667, 0.2298], ["N", 0.8333, 0.5, 0.2298], ["N", 0.0, 0.8333, 0.2298], ["N", 1.0, 0.3333, 0.2298], ["H", 0.3333, 1.0, 0.2511], ["H", 0.1667, 0.1667, 0.2511], ["H", 0.3333, 0.5, 0.2511], ["H", 0.5, 0.8333, 0.2511], ["H", 0.6667, 0.6667, 0.2511], ["H", 0.6667, 0.1667, 0.2511], ["H", 0.8333, 0.5, 0.2511], ["H", 0.0, 0.8333, 0.2511], ["H", 1.0, 0.3333, 0.2511], ["Si", 0.4131, 0.6169, 0.7301], ["O", 0.8913, 0.3968, 0.715], ["O", 0.6744, 0.4253, 0.7267], ["Ge", 0.2704, 0.0427, 0.8821], ["O", 0.5426, 0.5875, 0.7245], ["O", 0.1627, 0.3148, 0.6223], ["O", 0.0487, 0.3834, 0.8525], ["O", 0.3383, 0.6829, 0.6246], ["O", 0.2112, 0.1218, 0.8584], ["Si", 0.8555, 0.502, 0.6322], ["O", 0.6131, 0.1801, 0.9161], ["O", 0.7132, 0.2129, 0.7468], ["Si", 0.5824, 0.0594, 0.7528], ["Si", 0.1096, 0.2317, 0.7953], ["Si", 0.014, 0.0849, 0.7357], ["Ge", 0.8393, 0.3259, 0.682], ["O", 0.3107, 0.9367, 0.8611], ["O", 0.9963, 0.5144, 0.6195], ["O", 0.0448, 0.753, 0.7729], ["Ge", 0.5878, 0.5057, 0.863], ["Ge", 0.2469, 0.7478, 0.6425], ["O", 0.6763, 0.3271, 0.9644], ["Si", 0.0273, 0.971, 0.6546], ["O", 0.5082, 0.2541, 0.8182], ["O", 0.9422, 0.8945, 0.8572], ["O", 0.7996, 0.2765, 0.874], ["O", 0.4194, 0.749, 0.7146], ["O", 0.7885, 0.2732, 0.8115], ["O", 0.2031, 0.8455, 0.6221], ["O", 0.8219, 0.824, 0.9089], ["O", 0.5017, 0.0119, 0.7229], ["O", 0.8581, 0.4694, 0.7658], ["O", 0.5119, 0.5063, 0.625], ["Ge", 0.4532, 0.3646, 0.8047], ["O", 0.9708, 0.1354, 0.8796], ["O", 0.1496, 0.1305, 0.6617], ["O", 0.6321, 0.7483, 0.7978], ["O", 0.4838, 0.5607, 0.8806], ["O", 0.787, 0.7133, 0.7522], ["Ge", 0.5548, 0.822, 0.6543], ["O", 0.5142, 0.089, 0.7804], ["O", 0.4162, 0.7643, 0.867], ["O", 0.0019, 0.9587, 0.622], ["O", 0.8485, 0.2111, 0.9612], ["O", 0.3393, 0.212, 0.6225], ["O", 0.0441, 0.956, 0.7363], ["O", 0.4109, 0.3171, 0.7158], ["Ge", 0.6857, 0.6392, 0.7825], ["O", 0.6496, 0.8557, 0.6246], ["Si", 0.5228, 0.7238, 0.8816], ["Ge", 0.5056, 0.7862, 0.7851], ["O", 0.257, 0.8684, 0.7055], ["Ge", 0.3082, 0.4691, 0.9495], ["O", 0.1471, 0.9489, 0.9087], ["O", 0.7489, 0.0299, 0.9209], ["O", 0.8133, 0.4621, 0.9177], ["O", 0.3, 0.3708, 0.9201], ["O", 0.593, 0.4885, 0.679], ["Si", 0.4079, 0.8786, 0.7027], ["O", 0.4121, 0.8557, 0.6669], ["O", 0.1293, 0.3429, 0.963], ["O", 0.575, 0.4228, 0.9274], ["Si", 0.7206, 0.4629, 0.9445], ["Si", 0.4976, 0.5179, 0.6571], ["O", 0.5113, 0.0481, 0.622], ["O", 0.0075, 0.5546, 0.8169], ["Ge", 0.6047, 0.1719, 0.8115], ["O", 0.8119, 0.1703, 0.6231], ["O", 0.1173, 0.194, 0.7125], ["O", 0.4007, 0.8037, 0.8108], ["Ge", 0.9572, 0.285, 0.8817], ["Si", 0.7812, 0.3768, 0.739], ["Ge", 0.7078, 0.8578, 0.9286], ["Si", 0.2412, 0.2523, 0.6396], ["O", 0.5377, 0.7591, 0.9147], ["O", 0.862, 0.4751, 0.6651], ["O", 0.0088, 0.3508, 0.9158], ["O", 0.7875, 0.6052, 0.9617], ["O", 0.3327, 0.6277, 0.9603], ["O", 0.4142, 0.4195, 0.9679], ["O", 0.8309, 0.6271, 0.6231], ["Ge", 0.9673, 0.3807, 0.8206], ["O", 0.179, 0.8507, 0.9613], ["O", 0.2743, 0.4785, 0.7181], ["O", 0.7963, 0.6199, 0.8061], ["O", 0.0212, 0.1216, 0.82], ["O", 0.6658, 0.2053, 0.671], ["O", 0.8585, 0.0388, 0.7241], ["Ge", 0.832, 0.044, 0.6879], ["O", 0.9865, 0.7013, 0.7141], ["O", 0.7091, 0.3516, 0.6207], ["O", 0.0275, 0.0018, 0.9594], ["O", 0.9181, 0.2221, 0.6784], ["Ge", 0.4007, 0.2907, 0.9298], ["O", 0.0458, 0.1537, 0.7661], ["Si", 0.9933, 0.3524, 0.9491], ["O", 0.6043, 0.3594, 0.8703], ["Ge", 0.9299, 0.6007, 0.791], ["O", 0.1332, 0.6687, 0.6705], ["O", 0.5755, 0.0505, 0.838], ["O", 0.3182, 0.1495, 0.9562], ["Ge", 0.6677, 0.1783, 0.6348], ["O", 0.7614, 0.6375, 0.8676], ["O", 0.4986, 0.656, 0.6679], ["Ge", 0.9639, 0.78, 0.7437], ["Si", 0.1059, 0.7751, 0.6901], ["O", 0.8888, 0.9436, 0.6713], ["O", 0.0735, 0.3572, 0.7969], ["O", 0.6063, 0.933, 0.7638], ["Ge", 0.2725, 0.3335, 0.7034], ["O", 0.6739, 0.8188, 0.8662], ["O", 0.7083, 0.8216, 0.9631], ["O", 0.6521, 0.9429, 0.6812], ["O", 0.3298, 0.3789, 0.6659], ["Ge", 0.7033, 0.3286, 0.8945], ["Ge", 0.424, 0.8894, 0.8438], ["Ge", 0.1569, 0.9764, 0.9448], ["O", 0.5523, 0.0039, 0.9633], ["Ge", 0.0376, 0.0745, 0.8535], ["O", 0.2755, 0.2845, 0.7971], ["Ge", 0.6787, 0.1129, 0.9406], ["Si", 0.8046, 0.7971, 0.8753], ["O", 0.0711, 0.8674, 0.6696], ["Si", 0.5638, 0.4594, 0.7125], ["O", 0.4006, 0.6435, 0.7632], ["O", 0.3912, 0.1867, 0.9013], ["O", 0.5049, 0.4882, 0.8311], ["O", 0.5465, 0.4674, 0.7758], ["O", 0.9985, 0.4863, 0.9625]]}, "definitions": "The barrier for holes is the channel's valence edge less the insulator's, and that for electrons is the insulator's conduction edge less the channel's. By our own rule, the glass's valence edge passes over one filled level for every 20 anions, which in oxides usually puts it 0.2 to 0.7 eV under the highest, and with nitrogen can put it further. Its conduction edge passes over up to as many empty levels that are spread over fewer than ten atoms.", "run_times": ["r²SCAN and HSE06 on the channel's crystal (4 atoms): 11 s on 16 vCPUs (Intel Xeon).", "melt, quench and vibrations of the glass with PET-MAD, 6 runs (114 atoms): 2,387 to 2,602 s each on 4 vCPUs (AMD EPYC).", "r²SCAN relaxation of the glass in the DFT code, 6 runs (114 atoms): 89 to 183 s each on 16 vCPUs (AMD EPYC).", "levels of the glass in the DFT code, once with HSE06 and twice with dielectric-dependent PBE0, 6 runs (114 atoms): 333 to 648 s each on 16 vCPUs (AMD EPYC, Intel Xeon).", "melt and quench of the insulator on the channel with PET-MAD, 10 runs (297 atoms): 989 to 3,298 s each on 16 vCPUs (AMD EPYC, Intel Xeon).", "r²SCAN relaxation of the stack in the DFT code, 10 runs (387 atoms): 531 to 1,775 s each on 16 vCPUs (AMD EPYC, Intel Xeon)."]}